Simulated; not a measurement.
{"material": "amorphous Si₈₈N₁₂ at 2.424 g/cm³", "nominal_atomic_percent": {"N": 12.0, "Si": 88.0}, "how_its_cells_were_made": "Learned potentials (NEPs) cooled 6 melts of about 100 atoms (starting temperature 2500 to 3200 K) at 20 to 330 K/ps, at the stated density. Of several coolings of each, the amorphous one of lowest energy was annealed by the learned potential PET-MAD. The amorphous ones were 5 from NEP89 and 1 from the NEP fitted to PBEsol. VASP, in r²SCAN+rVV10 without spin, then relaxed each glass's atoms at 0 K. Springs hindered gas molecules from forming while it was hot. The density is an input. So fast a quench leaves far more dangling bonds than a real film has, and the composition may really crystallise or unmix.", "cells": 6, "density": {"method": "It's an input.", "g_per_cm3": 2.42}, "pressure": {"method": "The static pressure at that density, in r²SCAN+rVV10 by our DFT code.", "known_error": "It was within 1.5 GPa of VASP's in 19 films. It depends on the quench, and isn't a prediction of a deposited film's stress.", "gpa": 0.3}, "thermal_conductivity": {"method": "Calculated by the harmonic theory of Allen and Feldman, in r²SCAN+rVV10 without spin, by our plane-wave PAW DFT code. That relaxed each cell's atoms again at its volume, to 0.003 eV/Å, and found its force constants by perturbation theory, at 500 eV and the k-point (¼, ¼, ¼). They were interpolated to 4×4×4 wavevectors, with the long-ranged forces of the Born charges. Those forces are left out in cells 1, 2, 4, 5 and 6, where the filled and empty levels at that k-point, which may be a defect's, lie within 0.5 eV, and the levels there are smeared by 0.05 eV. A mode's diffusivity sums its couplings to the others by the heat flux, and we gave that sum's delta function a Gaussian's standard deviation of 1.1 to 1.2 meV, which is four spacings of the lower half of the modes. The modes have Bose–Einstein statistics, and the structure is frozen at every temperature. Anharmonicity, the long free paths of sound waves, any electrons' heat and a film's interfaces are left out.", "known_error": "It failed its check, and can read far too low. For 17 films of silicon nitride, silicon and carbon at room temperature, it gave a median 0.7 of the measured value, and 0.4 to 1.0 for eight in ten. It told them apart no better than one constant does. Hydrogenated silicon came out at a third of the measured value, and a bulk diamond-like carbon at under a tenth. Three carbon films read 0.8 to 1.5 at room temperature, and 0.4 to 0.9 at 100 K.", "numerical_tests": "In tests on ten networks' cells, more k-points moved the value at 300 K by 1% or less, and the Born charges' forces by up to 3%. Twice the atoms raised silicon's by 11%. VASP's force constants, with our own sum, agreed within about 1% in one cell.", "cautions": ["Some of these results are doubtful; see the notes after them."], "at_300_k_w_per_m_k": 0.796, "its_standard_error_over_the_cells": 0.01, "by_cell_at_300_k_w_per_m_k": {"1": 0.786, "2": 0.789, "3": 0.863, "4": 0.776, "5": 0.776, "6": 0.786}, "thermal_diffusivity_at_300_k_mm2_per_s": 0.454, "by_temperature_w_per_m_k": {"100 K": 0.461, "150 K": 0.618, "200 K": 0.708, "250 K": 0.762, "300 K": 0.796, "400 K": 0.834, "500 K": 0.853, "600 K": 0.863}, "notes_on_the_results": {"cautions": ["In cells 3 and 4, halving or doubling the Gaussian changes the value at 300 K by 11 to 15%.", "In every cell, halving or doubling the Gaussian changes the value at 100 K by 13 to 25%."]}}, "minimum_thermal_conductivity": {"method": "Cahill and Pohl's formula, for comparison, with the speeds of sound from Voigt's averages of VASP's r²SCAN+rVV10 elastic constants. For those a learned potential proposed how the ions follow a strain.", "known_error": "For 17 films, the value at 300 K was a median 0.75 of the measured one, and 0.55 to 1.5 for eight in ten. It told them apart no better than one constant does.", "longitudinal_and_transverse_speeds_km_per_s": [8.02, 4.59], "at_300_k_w_per_m_k": 1.1, "at_high_temperature_w_per_m_k": 1.4}, "thermodynamics": {"method": "Our harmonic sums over the same r²SCAN+rVV10 modes of our DFT code, at constant volume.", "known_error": "They weren't checked against measurements. They leave out anharmonicity, expansion, the glass transition and the configurational entropy.", "heat_capacity_j_per_g_k": {"100 K": 0.278, "150 K": 0.444, "200 K": 0.571, "250 K": 0.66, "300 K": 0.724, "400 K": 0.804, "500 K": 0.848, "600 K": 0.875}, "vibrational_entropy_at_300_k_j_per_k_and_mole_of_atoms": 18.7, "zero_point_energy_mev_per_atom": 67.3}, "vibrations": {"method": "Our sums over the same harmonic r²SCAN+rVV10 modes and Allen–Feldman diffusivities of our DFT code, with the cells pooled. A participation ratio is 1 where all atoms share a mode's energy equally.", "known_error": "They weren't checked against measurements. In four cells of various glasses, VASP's wavenumbers agreed within about 5 cm⁻¹ (root mean square). So small a cell describes the lowest band poorly, and overstates a localised mode's participation ratio.", "columns": ["per cent of the modes", "their mean diffusivity in mm²/s", "per cent of the conductivity at 300 K", "their mean participation ratio at Γ", "per cent of the infrared intensity at Γ, by the Born charges of cell 3"], "by_wavenumber_per_cm": {"0 to 100": [3.7, 1.666, 17.7, 0.45, 0.0], "100 to 200": [23.8, 0.606, 39.7, 0.53, 0.9], "200 to 300": [13.6, 0.609, 21.2, 0.51, 1.6], "300 to 400": [17.4, 0.35, 14.0, 0.46, 4.0], "400 to 500": [22.3, 0.141, 6.3, 0.35, 6.7], "500 to 600": [10.5, 0.053, 1.0, 0.17, 3.8], "600 to 700": [0.8, 0.012, 0.0, 0.07, 0.5], "700 to 800": [2.8, 0.011, 0.0, 0.03, 26.2], "800 to 900": [3.5, 0.016, 0.0, 0.04, 51.4], "900 to 1000": [1.3, 0.004, 0.0, 0.03, 4.8], "1000 to 1100": [0.3, 0.0, 0.0, 0.02, 0.0]}}, "run_times": ["r²SCAN+rVV10 relaxation, perturbation theory and Allen–Feldman sums in our DFT code, 5 runs (100 atoms): 576 to 725 s each on 16 vCPUs (AMD EPYC).", "r²SCAN+rVV10 relaxation, perturbation theory with a field and Allen–Feldman sums in our DFT code (100 atoms): 793 s on 16 vCPUs (AMD EPYC)."]}